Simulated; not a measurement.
{"property": "hyperfine couplings of a paramagnetic defect, as ESR and ENDOR would see them", "host": "Hf₀.₅Zr₀.₅O₂ in hafnia's polar orthorhombic form, with Hf and Zr in alternate (001) planes", "formula": "HfZrO4", "defect": "La on a site of Hf next to an interstitial H", "symbol": "La_Hf–H_i", "charge": 1, "spin_S": "1/2", "method": "Every coupling is calculated by DFT, and not measured, in the plane-wave PAW program VASP 6.6.1 (a patched build), with the tensors as in Szász, Hornos, Marsman and Gali (Phys. Rev. B 88, 075202). Each is under its method's name: the screened hybrid HSE06; DD-PBE0, an unscreened hybrid with a share of 1/ε∞ = 0.205 of exact exchange (with ε∞ from r²SCAN in our DFT code); the meta-GGA r²SCAN; or the GGA PBEsol. With less exact exchange a trapped carrier tends to spread further. The cell has 144 sites, on r²SCAN's lattice from our DFT code, with the Γ point alone, a cutoff of 400 eV and the PAW files H, Hf_sv, La_GW, O and Zr_sv_GW. The starting structure and the spin came from an earlier search over sites, shapes and spins, in r²SCAN and HSE06 in our DFT code. HSE06 relaxed it at that spin, aiming at forces under 0.05 eV/Å. Each method was then made self-consistent at that one structure and spin, from HSE06's orbitals. The contact term includes VASP's perturbative term for the core's polarisation at O, which VASP finds with a GGA's potential in every method. It leaves out the frozen core's polarisation at Hf, La and Zr. No quadrupole coupling is given for La and Hf, as the field gradient there depends too much on the PAW file or on spin–orbit coupling. The calculation is scalar-relativistic, with no spin–orbit coupling, and so has no g shift and no orbital term. It has no vibrations either. Nuclear spins, moments and abundances are from EasySpin's table, after Stone (IAEA INDC(NDS)-0658 and 0650).", "lab_check": "For nuclei other than transition-metal guests' own, the method passed its check against 73 measured couplings of 45 centres: HSE06's median error in a coupling's size was 7%, with 65 within 30%. DD-PBE0's was 7%, r²SCAN's 10% and PBEsol's 19%. HSE06's median error in 16 measured quadrupole couplings' sizes was 8%, and 58 of 71 centres had the point group of their source's model. Signs weren't checked, and many of the measured values were read from abstracts or from others' tables. Another 8 measured centres have no finished calculation.", "known_error": "In tests in HSE06 on a few centres, the largest coupling of the atom with the most spin changed by up to 7% in a cell twice as large (5 centres, in SiC, AlN, Si₃N₄ and HfO₂), by up to 3% with a higher cutoff and finer grids (9 centres), and by under 1% when relaxed further (10). In the first two of those tests, weaker couplings changed by up to 11% and 6%. All of those were at the Γ point. For five more centres in smaller cells of InGaZnO₄, In₂O₃ and ZnO, three of them at a mean-value point, the higher cutoff and finer grids changed none by over 4%. In narrower gaps the spin reaches further, and the errors are larger: for Se⁺ in Si, in PBEsol, 512 sites on a mesh changed the nearest Si's coupling by about 20%, and a weaker one by over a factor of two. Each PAW file was tested on a few small radicals or free ions, against all-electron X2C in PySCF in the same functional, with the coupling's operator by our own code. Each isotope below has VASP's error in a for the worst test with s-like spin, and for the worst with pure p or d spin, whose a comes from polarisation alone, where there was such a test. Those errors are percentages of the all-electron HSE06 value, and a positive one lies on the side away from zero. With p or d spin, much of r²SCAN's and PBEsol's difference from HSE06 in a is this error in the core's treatment, so b and the atoms' spins compare the functionals more fairly. The field gradients weren't tested in that way. Quadrupole couplings of B, Zn, Ga, Ge and In may be somewhat off. Searching 61 defects again, with three times the random moves, found a lower state at 7 of their 183 stable charges (4%).", "definitions": "Couplings are for H = S·A·I, with the state's whole spin S, and include the sign of the isotope's magnetic moment. The isotropic part a is the contact term. The axial part b is half of the dipolar principal value of largest size, so an axial tensor has a + 2b along its axis and a − b across it. At g = 2, 28.0 MHz splits a line by 1 mT. Vzz is the electric field gradient's principal value of largest size, and η is |Vxx − Vyy|/|Vzz|. In the methods other than HSE06, b and Vzz are from the principal values whose axes lie nearest to HSE06's. An atom's spin is the net spin, in electrons, of all the space that is nearer to it than to any other atom, so a vacancy's is shared among its neighbours. The parts by angular momentum are those within its PAW sphere, which misses much of a diffuse orbital and can take in some of a neighbour's. Places are in Å from the defect's middle. They and the axes are in the Cartesian frame of the primitive cell below. A small v is a vacancy.", "notes": ["The search met a lower state, at this charge or another, in which the host had rearranged further or another defect had formed. That state wasn't taken as a start.", "A small a of Zr is rough, and wasn't used in finding the point group. The couplings were calculated with VASP's fine grid doubled. "], "structure_in_HSE06": {"in_words": "One H lies between the sites, with 1 O at 0.98 Å. One La lies on a 7-fold site of Hf, with 8 O at 2.30 to 2.94 Å and 1 H at 2.92 Å. Those two atoms are 2.92 Å apart.", "atoms_as_element_x_y_z_spin": ["H 0.04 -1.45 -0.17 0.00", "La -0.04 1.45 0.17 0.03", "O -0.69 -2.03 -0.46 0.00", "O 1.20 -0.20 -1.17 0.00", "O 1.84 -2.78 -0.51 0.00", "O -1.42 0.19 1.50 0.00", "O -0.84 3.46 -0.63 0.52", "O 1.93 2.41 -0.68 0.00", "O 0.68 2.36 2.22 0.00", "Zr -0.22 -0.99 -2.52 0.00", "O 1.36 -0.10 1.46 0.02", "O -1.61 0.16 -1.20 0.00", "Hf 0.16 -3.89 0.19 0.00", "O 0.61 -2.78 1.97 0.00", "Hf -2.65 -1.03 0.19 0.00", "Hf 2.74 -1.03 0.15 0.00", "Zr -0.25 -1.09 2.73 0.00", "O -1.94 2.93 1.86 0.00", "O -1.48 5.38 -1.09 0.41"]}, "spin_on_all_atoms_by_element": {"HSE06": {"H": 0.0, "Hf": -0.02, "La": 0.03, "O": 0.99, "Zr": -0.01}, "DD-PBE0": {"H": 0.0, "Hf": -0.02, "La": 0.03, "O": 0.99, "Zr": -0.01}, "r²SCAN": {"H": 0.0, "Hf": -0.02, "La": 0.03, "O": 0.99, "Zr": -0.01}, "PBEsol": {"H": 0.0, "Hf": -0.01, "La": 0.04, "O": 0.98, "Zr": 0.0}}, "isotopes": {"¹³⁹La": {"I": "7/2", "γ/2π_MHz/T": 6.061, "Q_barn": 0.2, "natural_abundance_percent": 99.91, "tests_on_radicals": {"with pure d spin": "none", "with s-like spin": {"all_electron_a_in_HSE06_MHz": 2920, "VASP's_error_percent": {"HSE06": -8, "r²SCAN": -11, "PBEsol": -17}}, "VASP's_error_in_b_in_HSE06_percent": -2}}, "¹H": {"I": "1/2", "γ/2π_MHz/T": 42.577, "natural_abundance_percent": 99.9885, "tests_on_radicals": {"with s-like spin": {"all_electron_a_in_HSE06_MHz": 1440, "VASP's_error_percent": {"HSE06": 0, "r²SCAN": 1, "PBEsol": 0}}}}, "¹⁷O": {"I": "5/2", "γ/2π_MHz/T": -5.774, "Q_barn": -0.0256, "natural_abundance_percent": 0.038, "tests_on_radicals": {"with s-like spin": {"all_electron_a_in_HSE06_MHz": -275, "VASP's_error_percent": {"HSE06": 3, "r²SCAN": 15, "PBEsol": 6}}, "with pure p spin": {"all_electron_a_in_HSE06_MHz": -58.8, "VASP's_error_percent": {"HSE06": 5, "r²SCAN": 69, "PBEsol": 19}}, "VASP's_error_in_b_in_HSE06_percent": 2}}, "¹⁷⁷Hf": {"I": "7/2", "γ/2π_MHz/T": 1.728, "Q_barn": 3.37, "natural_abundance_percent": 18.6, "tests_on_radicals": {"with pure d spin": "none", "with s-like spin": {"all_electron_a_in_HSE06_MHz": 511, "VASP's_error_percent": {"HSE06": 10, "r²SCAN": 10, "PBEsol": 12}}, "VASP's_error_in_b_in_HSE06_percent": -7}}, "⁹¹Zr": {"I": "5/2", "γ/2π_MHz/T": -3.975, "Q_barn": -0.176, "natural_abundance_percent": 11.22, "tests_on_radicals": {"with pure d spin": {"all_electron_a_in_HSE06_MHz": 241, "VASP's_error_percent": {"HSE06": 16, "r²SCAN": 58}}, "with s-like spin": {"all_electron_a_in_HSE06_MHz": -255, "VASP's_error_percent": {"HSE06": -12, "r²SCAN": -9, "PBEsol": -10}}, "VASP's_error_in_b_in_HSE06_percent": 0}}}, "about_the_shells": "No symmetry was imposed on the runs. The approximate point group has those of the crystal's operations that keep the nearby atoms within 0.07 Å (0.2 Å in a flexible network, if its bonds match), and the main spins and their couplings within 15%, in HSE06 or on a mesh if one was run. Spins and tensors are averaged over it, since the supercell and its k-point often have less symmetry than the defect. Where they split like nuclei by more than that, the group found is too low. A shell is the nuclei of one element that lie about as far from the defect's middle and whose principal values match within about 5% of the largest, by symmetry or by chance. Its values are their mean, and its place, neighbours and axis are those of one of them. Only the defect's own atoms, those with the most spin and the most strongly coupled are given, and none that lies nearly as close to the defect's image in the next cell. The values are for one frozen structure, whose spin can be gathered on fewer atoms than ESR finds. A real centre that hops or tunnels between like distortions shows their average, and one on another of the host's sites may differ.", "approximate_point_group": "C1", "shells": [{"nucleus": "¹³⁹La", "count": 1, "role": "the defect's own", "place_Å": "-0.04 1.45 0.17", "from_the_nearest_atom_with_the_most_spin_Å": 2.31, "neighbours": "8 O at 2.30 to 2.94 Å and 1 H at 2.92 Å", "spin_on_each_atom": {"HSE06": 0.031, "DD-PBE0": 0.032, "r²SCAN": 0.033, "PBEsol": 0.035}, "spin_in_its_sphere_in_HSE06": {"s": 0.004, "p": 0.019, "d": 0.006, "f": 0.005}, "isotropic_a_MHz": {"HSE06": 127, "DD-PBE0": 122, "r²SCAN": 137, "PBEsol": 83.6}, "axial_b_MHz": {"HSE06": 48.3, "DD-PBE0": 48.8, "r²SCAN": 51.3, "PBEsol": 53.6}, "principal_values_in_HSE06_MHz": [224, 79.0, 78.3], "axis_of_b_in_HSE06": "-0.34 0.85 -0.40"}, {"nucleus": "¹H", "count": 1, "role": "the defect's own", "place_Å": "0.04 -1.45 -0.17", "from_the_nearest_atom_with_the_most_spin_Å": 5.01, "neighbours": "1 O at 0.98 Å, 1 Zr at 2.41 Å, 1 Hf at 2.47 Å and 1 La at 2.92 Å", "spin_on_each_atom": {"HSE06": 0.0, "DD-PBE0": 0.0, "r²SCAN": 0.0, "PBEsol": 0.0}, "isotropic_a_MHz": {"HSE06": 0.02, "DD-PBE0": 0.02, "r²SCAN": 0.02, "PBEsol": 0.01}, "axial_b_MHz": {"HSE06": 0.47, "DD-PBE0": 0.47, "r²SCAN": 0.45, "PBEsol": 0.43}, "principal_values_in_HSE06_MHz": [0.95, -0.47, -0.43], "axis_of_b_in_HSE06": "-0.09 1.00 0.00"}, {"nucleus": "¹⁷O", "count": 1, "role": "the one with the most spin in HSE06", "place_Å": "-0.84 3.46 -0.63", "neighbours": "1 O at 2.07 Å, 1 Hf at 2.09 Å, 1 Zr at 2.11 Å and 1 La at 2.31 Å", "spin_on_each_atom": {"HSE06": 0.518, "DD-PBE0": 0.509, "r²SCAN": 0.483, "PBEsol": 0.432}, "spin_in_its_sphere_in_HSE06": {"s": 0.011, "p": 0.451}, "isotropic_a_MHz": {"HSE06": -60.3, "DD-PBE0": -55.4, "r²SCAN": -82.4, "PBEsol": -38.5}, "core's_part_of_a_in_HSE06_MHz": 73.5, "axial_b_MHz": {"HSE06": -85.5, "DD-PBE0": -83.9, "r²SCAN": -80.1, "PBEsol": -69.3}, "principal_values_in_HSE06_MHz": [-231, 25.7, 24.7], "axis_of_b_in_HSE06": "-0.21 0.96 -0.19", "quadrupole_coupling_eQVzz/h_MHz": {"HSE06": -8.83, "DD-PBE0": -8.6, "r²SCAN": -7.89, "PBEsol": -6.66}, "η_in_HSE06": 0.38}, {"nucleus": "¹⁷O", "count": 1, "place_Å": "-1.48 5.38 -1.09", "from_the_nearest_atom_with_the_most_spin_Å": 2.07, "neighbours": "1 O at 2.07 Å, 2 Hf at 2.20 to 2.25 Å and 2 Zr at 2.20 to 2.35 Å", "spin_on_each_atom": {"HSE06": 0.407, "DD-PBE0": 0.404, "r²SCAN": 0.387, "PBEsol": 0.359}, "spin_in_its_sphere_in_HSE06": {"s": 0.011, "p": 0.35}, "isotropic_a_MHz": {"HSE06": -72.0, "DD-PBE0": -67.1, "r²SCAN": -85.9, "PBEsol": -47.7}, "core's_part_of_a_in_HSE06_MHz": 57.2, "axial_b_MHz": {"HSE06": -66.7, "DD-PBE0": -66.2, "r²SCAN": -63.5, "PBEsol": -56.9}, "principal_values_in_HSE06_MHz": [-205, -5.5, -5.1], "axis_of_b_in_HSE06": "-0.34 0.93 -0.12", "quadrupole_coupling_eQVzz/h_MHz": {"HSE06": -6.44, "DD-PBE0": -6.38, "r²SCAN": -5.94, "PBEsol": -5.24}, "η_in_HSE06": 0.24}, {"nucleus": "¹⁷⁷Hf", "count": 1, "place_Å": "-2.67 4.05 0.21", "from_the_nearest_atom_with_the_most_spin_Å": 2.09, "neighbours": "7 O at 2.03 to 2.25 Å", "spin_on_each_atom": {"HSE06": -0.013, "DD-PBE0": -0.012, "r²SCAN": -0.011, "PBEsol": -0.008}, "spin_in_its_sphere_in_HSE06": {"s": -0.001, "d": -0.012}, "isotropic_a_MHz": {"HSE06": -25.4, "DD-PBE0": -23.9, "r²SCAN": -21.7, "PBEsol": -17.2}, "axial_b_MHz": {"HSE06": -0.88, "DD-PBE0": -0.85, "r²SCAN": -0.82, "PBEsol": -0.72}, "principal_values_in_HSE06_MHz": [-27.1, -25.3, -23.7]}, {"nucleus": "⁹¹Zr", "count": 1, "place_Å": "-2.92 6.40 -2.41", "from_the_nearest_atom_with_the_most_spin_Å": 4.01, "neighbours": "7 O at 2.02 to 2.30 Å", "spin_on_each_atom": {"HSE06": 0.008, "DD-PBE0": 0.008, "r²SCAN": 0.007, "PBEsol": 0.009}, "spin_in_its_sphere_in_HSE06": {"s": 0.002, "p": 0.003, "d": 0.002, "f": 0.001}, "isotropic_a_MHz": {"HSE06": -14.7, "DD-PBE0": -14.3, "r²SCAN": -12.3, "PBEsol": -8.92}, "axial_b_MHz": {"HSE06": -5.55, "DD-PBE0": -5.64, "r²SCAN": -5.73, "PBEsol": -5.83}, "principal_values_in_HSE06_MHz": [-25.8, -9.29, -9.08], "axis_of_b_in_HSE06": "0.77 -0.26 0.58", "quadrupole_coupling_eQVzz/h_MHz": {"HSE06": 25.7, "DD-PBE0": 25.6, "r²SCAN": 24.8, "PBEsol": 24.8}, "η_in_HSE06": 0.4}, {"nucleus": "⁹¹Zr", "count": 1, "place_Å": "-0.19 4.06 -2.54", "from_the_nearest_atom_with_the_most_spin_Å": 2.11, "neighbours": "7 O at 2.01 to 2.35 Å", "spin_on_each_atom": {"HSE06": -0.012, "DD-PBE0": -0.011, "r²SCAN": -0.011, "PBEsol": -0.007}, "spin_in_its_sphere_in_HSE06": {"s": -0.003, "d": -0.009}, "isotropic_a_MHz": {"HSE06": 14.7, "DD-PBE0": 14.1, "r²SCAN": 11.7, "PBEsol": 9.34}, "axial_b_MHz": {"HSE06": 0.89, "DD-PBE0": 0.84, "r²SCAN": 0.76, "PBEsol": 0.64}, "principal_values_in_HSE06_MHz": [16.5, 14.4, 13.1], "axis_of_b_in_HSE06": "0.80 -0.33 -0.51", "quadrupole_coupling_eQVzz/h_MHz": {"HSE06": -16.3, "DD-PBE0": -16.2, "r²SCAN": -15.9, "PBEsol": -15.3}, "η_in_HSE06": 0.76}, {"nucleus": "¹⁷O", "count": 1, "place_Å": "-0.81 8.01 -0.57", "from_the_nearest_atom_with_the_most_spin_Å": 4.55, "neighbours": "2 Hf at 2.04 to 2.14 Å and 1 Zr at 2.15 Å", "spin_on_each_atom": {"HSE06": 0.02, "DD-PBE0": 0.021, "r²SCAN": 0.029, "PBEsol": 0.04}, "spin_in_its_sphere_in_HSE06": {"s": 0.001, "p": 0.018}, "isotropic_a_MHz": {"HSE06": -3.23, "DD-PBE0": -3.11, "r²SCAN": -4.88, "PBEsol": -2.47}, "core's_part_of_a_in_HSE06_MHz": 2.92, "axial_b_MHz": {"HSE06": -3.57, "DD-PBE0": -3.86, "r²SCAN": -5.03, "PBEsol": -6.25}, "principal_values_in_HSE06_MHz": [-10.4, 0.38, 0.29], "axis_of_b_in_HSE06": "0.42 0.82 0.40", "quadrupole_coupling_eQVzz/h_MHz": {"HSE06": 1.51, "DD-PBE0": 1.44, "r²SCAN": 1.27, "PBEsol": 1.08}, "η_in_HSE06": 0.54}], "agreement_between_methods": {"about": "Each is against HSE06. The overlap is 1 − Σ|s − s′|/Σ(|s| + |s′|) over all atoms, and is 1 where their spins are the same. The counts and the mean are over the shells above that have a principal value of 5 MHz or more in HSE06, and the mean is of the changes' sizes, in the principal value whose axis lies nearest to that of HSE06's largest. DD-PBE0 has nearly HSE06's share of exact exchange in this host, so their agreement is little test.", "DD-PBE0": {"overlap_of_the_atoms'_spins": 0.99, "shells_with_the_same_sign_of_a": "7 of 7", "same_strongest_shell": true, "mean_change_in_the_largest_principal_value_percent": 3}, "r²SCAN": {"overlap_of_the_atoms'_spins": 0.95, "shells_with_the_same_sign_of_a": "7 of 7", "same_strongest_shell": true, "mean_change_in_the_largest_principal_value_percent": 14}, "PBEsol": {"overlap_of_the_atoms'_spins": 0.87, "shells_with_the_same_sign_of_a": "7 of 7", "same_strongest_shell": false, "mean_change_in_the_largest_principal_value_percent": 27}}, "host_crystal": {"space_group": "Pc", "primitive_cell_Å": ["0.0000 5.0511 0.0000", "-0.0077 0.0000 5.0781", "5.2654 0.0000 -0.0080"], "supercell_matrix": [[-2, 1, -1], [1, -2, -1], [-1, -2, 1]], "nearest_image_Å": 12.5}, "run_times": ["a rough start in PBEsol or PBEsol+U, an HSE06 relaxation, and the couplings in HSE06 and then in the three other methods, in VASP (145 atoms): 14,605 s on 16 vCPUs (AMD EPYC)."]}